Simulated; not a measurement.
{"formula": "MgNiAs", "space_group": "P4/nmm", "property": "Bader charges", "method": {"name": "r²SCAN, with Bader's analysis of the density", "program": "our DFT code", "known_error": "In our tests on over 100 crystals, our DFT code's and VASP's mean charges of an element differed by 0.01 e in the median, and by about 0.3 e at most, in perchlorates, where our DFT code's match a calculation with all the electrons."}, "notes": ["A Bader charge is not an oxidation state: in a salt it's usually smaller, and in an alloy it also counts how the atoms share the space.", "Our own script averages the atoms' charges, and gives any maximum of the density on a bond between two like atoms of a non-metal or metalloid to those atoms.", "Electrons between the atoms, as in an electride, count as an atom's unless the density has a maximum there."], "caution": "The crystal's structure or ground state is in some doubt; see the notes after the results.", "values": {"mean_charges_e": {"Mg": 1.62, "Ni": -0.27, "As": -1.35}, "mean_basin_volumes_Å3": {"Mg": 6.0, "Ni": 13.4, "As": 26.8}}, "structure": {"origin_choice": 2, "cell": {"a": 3.931, "c": 5.979}, "sites": [["Mg", "2c", 0.25, 0.25, 0.3132], ["Ni", "2a", 0.75, 0.25, 0], ["As", "2c", 0.25, 0.25, 0.7631]], "relaxed_in": "r²SCAN", "starting_structure": "a calculated one from the Open Quantum Materials Database"}, "ground_state": {"method": "r²SCAN", "program": "our DFT code", "energy_above_hull_meV_per_atom": 10, "magnetic_order": "none"}, "notes_on_the_results": {"notes": ["The remaining notes are on the crystal's structure and ground state.", "Learned potentials relaxed some other structures of this formula and put them higher, and DFT didn't calculate them, so one may still be lower."]}, "run_times": {"this_property": ["Our DFT code, r²SCAN single point with Bader charges (6 atoms, 972 k-points): 16 s on 4 vCPUs (AMD EPYC)."]}}